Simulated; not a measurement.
{"formula": "CuZn2AlTe4", "space_group": "I-42m", "property": "Seebeck coefficient against doping and temperature", "of": {"carriers": "holes"}, "method": {"name": "Boltzmann equation at a constant relaxation time, on HSE06's bands with spin–orbit coupling, as our own script fitted them to its levels and r²SCAN's", "program": "The DFT code and BoltzTraP2 26.3.1"}, "notes": ["BoltzTraP2 interpolated the bands from 176 k-points that symmetry leaves distinct, and misses further points near the edges by about 2 meV.", "Each mass is that of one parabolic band with as many holes and the same conductivity or Seebeck coefficient.", "The values without an axis are for grains of all orientations side by side.", "While one sign of carrier conducts, the coefficient depends on how the relaxation time changes with energy, and not on its length. The second set of values has scattering in proportion to the density of states, which in doped crystals missed measurements by more, nearly always falling short, and sometimes had the wrong sign.", "The highest power factor is sought among the dopings of 10¹⁷ to 10²¹ per cm³ that give the coefficient the carriers' own sign, and leave the Fermi level within 0.5 eV of the gap.", "Doping only moves the Fermi level in the static crystal's bands, which is crude at 10²¹ per cm³. Phonon drag and polarons are left out, and whether the crystal can be so doped or so heated isn't calculated.", "The remaining notes are on the crystal's structure and ground state.", "r²SCAN+rVV10 puts Cu's and Ag's filled d levels too high, so such a compound's gap is typically 0.6 to 1.1 eV too narrow, and can close.", "With spin–orbit coupling a gap in r²SCAN+rVV10 is usually too narrow, so it needn't be nearer the real one than the gap without."], "caution": "Some of these results are doubtful; see the notes after them.", "values": {"net_doping_per_cm3": [1e+18, 1e+19, 1e+20, 1e+21], "seebeck_coefficient_microvolt_per_K": {"300 K": [453, 261, 101, 32], "600 K": [554, 357, 176, 62], "900 K": [616, 418, 230, 91]}, "seebeck_coefficient_with_scattering_by_density_of_states_microvolt_per_K": {"300 K": [369, 191, 61, 10], "600 K": [482, 288, 117, 20], "900 K": [542, 346, 162, 33]}, "seebeck_coefficient_by_axis_microvolt_per_K": {"a": {"300 K": [456, 263, 101, 32], "600 K": [554, 357, 175, 62], "900 K": [616, 418, 230, 90]}, "c": {"300 K": [447, 258, 102, 31], "600 K": [553, 357, 176, 62], "900 K": [616, 418, 230, 92]}}, "conductivity_over_relaxation_time_1e18_per_ohm_m_s": {"300 K": [0.058, 0.57, 5.4, 42], "600 K": [0.054, 0.53, 5.1, 41], "900 K": [0.05, 0.5, 4.8, 40]}, "conductivity_over_relaxation_time_by_axis_1e18_per_ohm_m_s": {"a": {"300 K": [0.057, 0.57, 5.4, 42], "600 K": [0.053, 0.53, 5.1, 41], "900 K": [0.05, 0.5, 4.8, 40]}, "c": {"300 K": [0.059, 0.57, 5.4, 42], "600 K": [0.054, 0.53, 5.1, 41], "900 K": [0.05, 0.5, 4.8, 40]}}, "fermi_level_below_the_valence_band_top_eV": {"300 K": [-0.06, 0.0, 0.1, 0.39], "600 K": [-0.19, -0.07, 0.08, 0.38], "900 K": [-0.35, -0.17, 0.03, 0.36]}, "conductivity_mass_in_electron_masses": {"300 K": [0.49, 0.49, 0.52, 0.67], "600 K": [0.53, 0.53, 0.55, 0.68], "900 K": [0.57, 0.57, 0.59, 0.71]}, "seebeck_mass_in_electron_masses": {"300 K": [0.73, 0.75, 0.79, 1.1], "600 K": [0.8, 0.8, 0.83, 1.1], "900 K": [0.86, 0.86, 0.89, 1.1]}, "highest_power_factor_over_relaxation_time_1e10_W_per_m_K2_s": {"300 K": 5.7, "600 K": 17, "900 K": 34}, "doping_at_that_power_factor_per_cm3": {"300 K": 6e+19, "600 K": 3e+20, "900 K": 6e+20}, "seebeck_coefficient_at_that_power_factor_microvolt_per_K": {"300 K": 130, "600 K": 111, "900 K": 112}, "gap_of_these_bands_eV": 2.04}, "structure": {"cell": {"a": 6.049, "c": 12.053}, "sites": [["Cu", "2a", 0, 0, 0], ["Zn", "4d", 0, 0.5, 0.25], ["Al", "2b", 0, 0, 0.5], ["Te", "8i", 0.2457, 0.2457, 0.1226]], "relaxed_in": "r²SCAN+rVV10", "starting_structure": "a calculated one from the Alexandria database"}, "ground_state": {"method": "r²SCAN+rVV10", "program": "dft", "energy_above_hull_meV_per_atom": 0, "magnetic_order": "none"}, "notes_on_the_results": {"notes": ["The bands are r²SCAN's, corrected by a fit to HSE06's own levels at 54 k-points. Near the edges the fit misses a point that is left out of it by about 7 meV, on average.", "The bands have a gap of 2.04 eV, against a gap of 1.54 eV in r²SCAN with spin–orbit coupling.", "Within 0.3 eV of their top, the valence bands have maxima at Γ (one valley) and at Γ (one valley, 0.03 eV lower)."], "on_the_method": {"known_error": "In our only tests with gaps over 1 eV in r²SCAN, on three oxides and TiCoSb, whose gaps reach 2.2 eV, it fell short of all 14 measured coefficients, typically by a third."}}, "run_times": {"this_property": ["r²SCAN single point, 2 runs (8 atoms): 7 s (75 k-points) and 10 s (200 k-points) on 4 vCPUs (AMD EPYC).", "r²SCAN single point with band energies, 2 runs (8 atoms, 75 k-points): 7 s (bands at 13 k-points) and 11 s (bands at 49 k-points) on 4 vCPUs (AMD EPYC).", "r²SCAN+SOC single point with band energies, 4 runs (8 atoms, 75 k-points): from 15 s (bands at 15 k-points) to 43 s (bands at 100 k-points) on 16 vCPUs (AMD EPYC), summing to 1.9 min.", "r²SCAN+SOC single point with band energies, 4 runs (8 atoms, 75 k-points): from 26 s (bands at 2 k-points) to 33 s (bands at 4 k-points) on 4 vCPUs (AMD EPYC), summing to 2.0 min.", "Gaussian-process model of a hybrid's correction to the bands, 4 runs: 1 to 3 s each on 4 vCPUs (Intel Xeon), summing to 8 s.", "HSE06+SOC single point with band energies, 3 runs (8 atoms, 16 k-points, light settings): from 3.8 min to 4.3 min (both of those: bands at 15 k-points) on 16 vCPUs (AMD EPYC), summing to 12 min.", "BoltzTraP2, band interpolation and Boltzmann transport (8 atoms, 16 bands, 176 irreducible k-points): 17 s on 4 vCPUs (Intel Xeon).", "BoltzTraP2, band interpolation and search for valleys (8 atoms, 16 bands, 176 irreducible k-points): 12 s on 4 vCPUs (Intel Xeon).", "Together these used 3.9 vCPU-hours."]}}